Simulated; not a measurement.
{"material": "amorphous Al₆₂La₂₆Si₁₂ oxynitride with 17% N", "family": "amorphous high-κ oxides", "design": {"base": "Al", "second": "Si", "second_percent": 12, "third": "La", "third_percent": 26, "fourth": null, "fourth_percent": 0, "nitrogen": 17}, "nominal_atomic_percent": {"Al": 25.43, "La": 10.67, "N": 10.03, "O": 48.95, "Si": 4.92}, "method": "One cell of this glass, which learned potentials quenched from the melt and DFT then relaxed. One cell's values scatter about the glass's. Springs kept the hot anions from pairing. So fast a quench leaves more disorder than a real glass has, and the composition may really crystallise or unmix. VASP then calculated the cells in r²SCAN+rVV10 at one k-point, without spin. A cell counts as relaxed if no force is over 0.15 eV/Å. A learned potential proposes how the ions follow a strain or a field, and directions in which it slides are pinned. That can leave one cell's modulus a fifth too high. The moduli are Voigt's averages, an upper bound. Neighbours are counted within 1.32 times the cation's usual distance to its three nearest anions, and their means are over the cations. The mean bond length averages each kind of bond's median. The formation energy is from the elements' crystals and molecules, whose runs had their own cutoff and k-meshes, with no correction. The electrons' responses are plain r²SCAN's. The spectrum is of independent electrons on a finer mesh, with the empty bands raised by HSE06's shift. Tauc's line is fitted where α is 30,000 to 200,000 per cm, and no gap is given where it ends well below the cells' lowest transitions. The index is at 633 nm, from ε∞ in a finite field, with that spectrum's dispersion.", "check_against_measurements": {"summary": "Against measurements on dense films and bulk glasses of oxides and oxynitrides, this method's mean error, and its root-mean-square error in a change, were: density 1% low and 5% (45 cases); Young's modulus 18% low and 21% (29 cases); index 1% high and 3% (34 cases); dielectric constant κ 3% low and 37% (76 cases); Tauc gap 13% low and 23% (31 cases, and 1 with no value). Over amorphous materials of all sorts, they were 1% high and 2% for 50 bond lengths, and 1% high and 13% for 53 coordination numbers. No formation energy or thermal conductivity was compared.", "properties": {"density": {"bar": "met", "least_change_taken_as_resolved": "12%"}, "Young's modulus": {"bar": "missed, with an error in a change of 21% (23% among films), against a bar of 11% and 64% for predicting no change", "least_change_taken_as_resolved": "26%"}, "refractive index": {"bar": "missed, with an error in a change of 4.1% among films, against a bar of 3.5% and 19% for predicting no change", "least_change_taken_as_resolved": "7%"}, "dielectric constant κ": {"bar": "missed, with an error in a change of 37% (45% among films), against a bar of 15% and 90% for predicting no change", "least_change_taken_as_resolved": "57%"}, "Tauc gap": {"bar": "missed, with an error in a change of 23%, against a bar of 9% and 39% for predicting no change", "least_change_taken_as_resolved": "26%"}, "mean bond length": {"bar": "missed, with an error in a change of 2.7% among films, against a bar of 2% and 22% for predicting no change", "least_change_taken_as_resolved": "4%"}, "mean coordination number": {"bar": "missed, with an error in a change of 13% (15% among films), against a bar of 10% and 69% for predicting no change", "least_change_taken_as_resolved": "17%"}}}, "atoms_in_the_cell": {"Al": 25, "La": 11, "N": 10, "O": 49, "Si": 5}, "density_g_per_cm3": 4.101, "youngs_modulus_gpa": 115.818, "mean_coordination": 4.756, "mean_bond_length_angstrom": 2.038, "formation_energy_ev_per_atom": -3.017, "bulk_modulus_gpa": 107.135, "shear_modulus_gpa": 43.876, "failures": [], "structure_from_the_learned_potential": {"cubic_cell_side_angstrom": 10.989, "positions_angstrom": {"Al": [[1.713, 2.868, 5.516], [4.722, 2.301, 4.839], [7.609, 10.927, 7.544], [3.084, 5.574, 1.38], [3.491, 1.811, 7.64], [7.277, 5.466, 9.173], [5.715, 4.125, 7.346], [3.251, 2.82, 10.659], [1.838, 4.298, 8.053], [2.859, 10.668, 4.428], [7.699, 7.818, 8.052], [1.967, 10.683, 9.459], [0.637, 5.596, 2.341], [10.899, 2.705, 1.279], [8.968, 6.667, 3.675], [9.367, 8.162, 1.091], [6.646, 6.456, 5.468], [10.913, 1.375, 3.704], [8.761, 4.993, 1.218], [7.448, 3.919, 4.067], [2.507, 3.0, 2.699], [3.911, 5.71, 9.593], [8.495, 1.087, 5.538], [7.414, 9.942, 10.225], [3.172, 9.482, 7.523]], "La": [[5.803, 3.589, 1.354], [6.211, 7.58, 1.874], [0.382, 7.281, 8.863], [5.659, 9.441, 4.955], [4.438, 0.114, 1.623], [3.639, 5.631, 4.564], [8.109, 0.284, 2.038], [0.28, 0.04, 6.697], [9.72, 4.418, 6.359], [1.424, 8.929, 1.571], [8.32, 2.311, 9.283]], "N": [[5.519, 9.816, 10.214], [9.067, 1.017, 7.335], [8.574, 6.69, 1.84], [2.179, 4.733, 2.715], [10.797, 6.429, 3.756], [0.152, 3.695, 8.474], [9.56, 0.078, 4.413], [1.476, 9.34, 8.257], [3.633, 0.149, 8.461], [8.047, 5.514, 4.796]], "O": [[0.839, 1.008, 9.069], [10.638, 8.16, 10.899], [2.396, 10.412, 0.129], [4.407, 0.663, 4.292], [2.386, 5.834, 8.744], [6.973, 7.83, 6.51], [3.351, 9.754, 5.834], [6.35, 0.741, 8.504], [5.636, 7.215, 4.208], [4.69, 1.609, 10.371], [3.098, 9.693, 2.976], [1.26, 0.331, 4.413], [5.398, 4.997, 8.918], [10.9, 6.622, 6.53], [1.114, 2.032, 2.443], [6.099, 9.71, 2.665], [2.119, 7.198, 5.031], [3.063, 3.107, 8.79], [2.15, 1.575, 6.593], [7.434, 4.095, 7.873], [7.072, 0.017, 5.882], [5.712, 3.468, 3.978], [7.94, 9.031, 0.6], [4.84, 2.634, 6.68], [0.049, 2.656, 5.024], [7.824, 4.019, 2.348], [3.094, 2.895, 4.381], [10.126, 9.287, 2.408], [6.262, 1.502, 1.893], [7.777, 4.671, 10.696], [8.683, 6.441, 8.477], [10.159, 2.32, 10.668], [8.191, 2.72, 5.072], [7.985, 9.492, 8.549], [6.539, 7.39, 9.376], [2.035, 4.381, 6.319], [5.449, 5.354, 6.173], [10.494, 4.495, 1.414], [1.684, 6.665, 1.16], [3.63, 4.594, 10.948], [7.964, 0.526, 10.662], [9.76, 1.828, 2.342], [4.444, 8.409, 8.065], [4.668, 5.816, 2.083], [8.518, 8.377, 4.166], [0.0, 8.831, 5.029], [4.247, 7.252, 10.461], [3.643, 2.474, 1.483], [1.485, 2.813, 10.894]], "Si": [[0.453, 2.504, 9.627], [5.114, 8.266, 9.516], [9.771, 9.414, 4.065], [0.52, 7.2, 5.113], [5.039, 0.311, 9.396]]}}, "structure_relaxed_by_dft": {"cubic_cell_side_angstrom": 10.978, "positions_angstrom": {"Al": [[1.718, 2.866, 5.503], [4.719, 2.297, 4.828], [7.594, 10.909, 7.524], [3.078, 5.577, 1.369], [3.486, 1.804, 7.632], [7.266, 5.452, 9.164], [5.709, 4.11, 7.338], [3.244, 2.823, 10.639], [1.835, 4.293, 8.032], [2.857, 10.651, 4.419], [7.682, 7.811, 8.05], [1.958, 10.671, 9.453], [0.638, 5.598, 2.342], [10.893, 2.706, 1.275], [8.962, 6.661, 3.68], [9.359, 8.156, 1.097], [6.634, 6.451, 5.476], [10.899, 1.362, 3.694], [8.749, 4.982, 1.218], [7.433, 3.917, 4.065], [2.508, 2.996, 2.693], [3.911, 5.698, 9.582], [8.485, 1.092, 5.533], [7.409, 9.933, 10.212], [3.16, 9.461, 7.514]], "La": [[5.794, 3.591, 1.345], [6.223, 7.563, 1.883], [0.392, 7.266, 8.876], [5.644, 9.43, 4.941], [4.44, 0.127, 1.619], [3.642, 5.62, 4.549], [8.1, 0.277, 2.03], [0.277, 0.04, 6.692], [9.731, 4.418, 6.332], [1.419, 8.944, 1.585], [8.317, 2.296, 9.256]], "N": [[5.509, 9.811, 10.21], [9.058, 1.012, 7.323], [8.576, 6.682, 1.846], [2.18, 4.729, 2.704], [10.789, 6.414, 3.768], [0.147, 3.683, 8.448], [9.553, 0.079, 4.418], [1.464, 9.334, 8.248], [3.618, 0.14, 8.457], [8.036, 5.511, 4.797]], "O": [[0.836, 1.007, 9.07], [10.63, 8.162, 10.896], [2.396, 10.406, 0.137], [4.392, 0.664, 4.267], [2.381, 5.818, 8.742], [6.948, 7.835, 6.511], [3.354, 9.756, 5.831], [6.334, 0.732, 8.481], [5.632, 7.202, 4.206], [4.687, 1.626, 10.348], [3.118, 9.671, 2.971], [1.253, 0.308, 4.384], [5.398, 4.987, 8.908], [10.907, 6.609, 6.534], [1.113, 2.033, 2.441], [6.108, 9.702, 2.665], [2.135, 7.204, 5.015], [3.05, 3.102, 8.774], [2.151, 1.569, 6.574], [7.43, 4.087, 7.859], [7.057, 0.025, 5.859], [5.7, 3.472, 3.973], [7.938, 9.019, 0.593], [4.832, 2.623, 6.667], [0.054, 2.647, 5.016], [7.812, 4.018, 2.349], [3.092, 2.893, 4.372], [10.109, 9.285, 2.411], [6.263, 1.505, 1.89], [7.754, 4.66, 10.695], [8.665, 6.427, 8.469], [10.139, 2.326, 10.658], [8.191, 2.722, 5.06], [7.978, 9.484, 8.541], [6.53, 7.381, 9.381], [2.027, 4.381, 6.299], [5.44, 5.347, 6.175], [10.483, 4.496, 1.413], [1.684, 6.675, 1.163], [3.627, 4.586, 10.935], [7.942, 0.534, 10.652], [9.752, 1.817, 2.335], [4.427, 8.387, 8.07], [4.669, 5.814, 2.067], [8.508, 8.371, 4.173], [10.974, 8.817, 5.042], [4.244, 7.234, 10.466], [3.639, 2.468, 1.475], [1.479, 2.814, 10.886]], "Si": [[0.446, 2.507, 9.618], [5.104, 8.259, 9.523], [9.762, 9.409, 4.072], [0.533, 7.189, 5.111], [5.027, 0.309, 9.387]]}}, "run_times": ["melt and quench on the learned potential PET-MAD-S 1.6 (with VASP's single points, to correct its pressure), 6 runs (100 atoms): 5,595 to 5,820 s each on 4 vCPUs (AMD EPYC).", "r²SCAN+rVV10 relaxation in VASP, 6 runs (100 atoms): 331 to 1,004 s each on 16 vCPUs (AMD EPYC).", "r²SCAN response to a field in VASP, 4 runs (100 atoms): 2,349 to 2,676 s each on 16 vCPUs (AMD EPYC).", "r²SCAN+rVV10 force constants in VASP, 4 runs (100 atoms): 669 to 1,006 s each on 16 vCPUs (AMD EPYC, Intel Xeon).", "r²SCAN+rVV10 elastic constants in VASP, 6 runs (100 atoms): 816 to 1,678 s each on 16 vCPUs (AMD EPYC, Intel Xeon).", "HSE06 levels in VASP, 4 runs (100 atoms): 192 to 321 s each on 16 vCPUs (AMD EPYC).", "r²SCAN optical spectrum in VASP, 4 runs (100 atoms): 692 to 1,147 s each on 16 vCPUs (AMD EPYC)."]}